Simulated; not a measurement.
{"formula": "RhPd6Pt", "space_group": "P4/mmm", "property": "electric field gradients and quadrupole couplings", "method": {"name": "r²SCAN", "program": "our DFT code", "known_error": "These runs use our DFT code's usual PAW data, as the ground state did."}, "notes": ["The gradients are for atoms at rest. Vzz is the tensor's principal value of largest size. A coupling is the size of eQVzz/h, for the isotope's tabulated quadrupole moment Q (Stone, IAEA, INDC(NDS)-0833, 2021). A site's number counts its element's sites in the structure's order.", "Spin–orbit coupling is left out, which can move the gradients at and beside Pt. In our tests it moved some heavy elements' by next to nothing, and Bi's in Bi₂Se₃ by over half.", "We haven't compared a gradient at Pt with measurement, so the known error doesn't cover it.", "The gradients are those of the magnetic state, whose order, uneven filling of the orbitals or slight distortion can give a site a gradient or an asymmetry that the structure's symmetry forbids. Where it makes a site's atoms differ, the largest is given. An NQR line leaves out the hyperfine field of that order, which would split it.", "The remaining notes are on the crystal's structure and ground state.", "The magnetic orders were compared without spin–orbit coupling, which is strong on Rh, and can change which is lowest.", "r²SCAN can give a metal moments that are too large, or that the real one lacks, and can choose the wrong order."], "caution": "Some of these results are doubtful; see the notes after them.", "structure": {"cell": {"a": 3.899, "c": 7.835}, "sites": [["Rh", "1a", 0, 0, 0], ["Pd", "1c", 0.5, 0.5, 0], ["Pd", "1d", 0.5, 0.5, 0.5], ["Pd", "4i", 0, 0.5, 0.2464], ["Pt", "1b", 0, 0, 0.5]], "relaxed_in": "r²SCAN", "starting_structure": "a calculated one from the Alexandria database"}, "values": {"sites": {"Rh": {"Vzz_1e21_V_per_m2": -0.7, "asymmetry": 0.0}, "Pd1": {"Vzz_1e21_V_per_m2": -1.38, "asymmetry": 0.0, "isotope": "105Pd", "quadrupole_coupling_size_MHz": 21.9, "highest_NQR_line_MHz": 6.58}, "Pd2": {"Vzz_1e21_V_per_m2": -0.87, "asymmetry": 0.0, "isotope": "105Pd", "quadrupole_coupling_size_MHz": 13.9, "highest_NQR_line_MHz": 4.18}, "Pd3": {"Vzz_1e21_V_per_m2": -0.88, "asymmetry": 0.14, "isotope": "105Pd", "quadrupole_coupling_size_MHz": 14.0, "highest_NQR_line_MHz": 4.19}, "Pt": {"Vzz_1e21_V_per_m2": -1.04, "asymmetry": 0.0, "Vzz_axis": "along c"}}}, "ground_state": {"method": "r²SCAN", "program": "our DFT code", "energy_above_hull_meV_per_atom": 38, "magnetic_order": "ferromagnetic"}, "notes_on_the_results": {"notes": ["At Pt, a coarser mesh of k-points changes the gradient by 18%.", "By Löwdin's projections in our DFT code, Pt's d orbitals hold 9.01 electrons, and dxy + dx²−y² − (dxz + dyz)/2 − dz² is −0.02, with z along the axis of Vzz. These counts move charge from anions to cations, so they compare only between sites with like neighbours, and to about 0.03 electron. A positive imbalance makes Vzz more positive, but uneven p orbitals, which aren't counted, often outweigh it.", "The gradient at Pd1, Pd2, Pd3 and Pt is what is left of large parts that cancel. In our repeats of gradients over 0.3 × 10²¹ V/m² that passed our other checks, our DFT code's and VASP's sizes differed by over a quarter at 3 of 36 sites of Pd.", "At Rh, Pd1, Pd2 and Pd3, a coarser mesh of k-points may change the gradient by up to a quarter, or by 0.04 × 10²¹ V/m² where it is small."]}, "run_times": {"this_property": ["Our DFT code, r²SCAN single point with electric field gradients (8 atoms, 3,150 k-points, spin-polarised): 81 s on 16 vCPUs (Intel Xeon).", "Our DFT code, r²SCAN single point with electric field gradients on a coarser k-mesh as a check (8 atoms, 1,536 k-points, spin-polarised): 76 s on 4 vCPUs (Intel Xeon).", "Our DFT code, r²SCAN single point (8 atoms, 784 k-points, spin-polarised): 83 s on 4 vCPUs (AMD EPYC).", "Together these used 32 vCPU-minutes."]}}